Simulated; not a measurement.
{"series": "β-Hydride elimination from Et in MEt, in the gas", "what_changes": "the central atom, M", "about": "These values are gathered from the members' own records, and the series may have further members that aren't given here. A pair of members is compared in the methods that have both. The methods disagree on it if two put it in opposite orders, each by more than any stated margin, and it's otherwise too close to tell if one is within that margin. Signs are counted likewise. A percentage is null where the mean size is within the margin. Agreement between methods doesn't show that they're right.", "quantities": [{"quantity": "the reaction's enthalpy at 298 K, in kJ/mol", "methods_and_checks": ["Single points, in Gaussian bases, on PBE0-D3(BJ) structures, with shared vibrational and spin–orbit terms. CCSD(T) is in a triple-zeta basis, with MP2's correction to quadruple zeta. A member may never have been made. The check that follows covers only the members that are marked as within it. On 16 measured enthalpies of reductive elimination (of H2, CH4, SiH4 or a halogen, mostly from groups 13 and 14), ωB97M-V is off by a mean of 11 kJ/mol (3.7%), and passes the marks that were set beforehand."], "members": [{"member": "LiEt", "ωB97M-V": 80.5, "PBE0-D3(BJ)": 95.5, "r²SCAN-D4": 86.4, "ωB97M(2)": 83.1, "CCSD(T)": 80.5}, {"member": "CuEt", "ωB97M-V": 95.9, "PBE0-D3(BJ)": 115.7, "r²SCAN-D4": 116.9, "ωB97M(2)": 107.5, "CCSD(T)": 103.4}, {"member": "AgEt", "ωB97M-V": 79.5, "PBE0-D3(BJ)": 99.9, "r²SCAN-D4": 96.5, "ωB97M(2)": 89.1, "CCSD(T)": 89.6}, {"member": "GaEt", "ωB97M-V": 112.7, "PBE0-D3(BJ)": 129.3, "r²SCAN-D4": 122.3, "ωB97M(2)": 116.5, "CCSD(T)": 112.9}, {"member": "InEt", "ωB97M-V": 99.1, "PBE0-D3(BJ)": 115.3, "r²SCAN-D4": 107.4, "ωB97M(2)": 103.7, "CCSD(T)": 99.9}], "agreement": {"margin": 4.0, "all methods": {"on_each_member's_sign": {"agree": 5, "disagree": 0}, "on_each_pair's_order": {"agree": 8, "disagree": 0, "too_close_to_tell": 2}}, "PBE0-D3(BJ) against ωB97M-V": {"on_each_member's_sign": {"agree": 5, "disagree": 0}, "on_each_pair's_order": {"agree": 8, "disagree": 0, "too_close_to_tell": 2}, "mean_difference": 17.6, "mean_absolute_difference_as_percent_of_the_mean_size": 18.8, "mean_absolute_difference_in_changes_between_members_as_percent_of_their_mean_size": 16.9}, "r²SCAN-D4 against ωB97M-V": {"on_each_member's_sign": {"agree": 5, "disagree": 0}, "on_each_pair's_order": {"agree": 8, "disagree": 0, "too_close_to_tell": 2}, "mean_difference": 12.4, "mean_absolute_difference_as_percent_of_the_mean_size": 13.2, "mean_absolute_difference_in_changes_between_members_as_percent_of_their_mean_size": 45.8}, "ωB97M(2) against ωB97M-V": {"on_each_member's_sign": {"agree": 5, "disagree": 0}, "on_each_pair's_order": {"agree": 8, "disagree": 0, "too_close_to_tell": 2}, "mean_difference": 6.44, "mean_absolute_difference_as_percent_of_the_mean_size": 6.9, "mean_absolute_difference_in_changes_between_members_as_percent_of_their_mean_size": 28.0}, "CCSD(T) against ωB97M-V": {"on_each_member's_sign": {"agree": 5, "disagree": 0}, "on_each_pair's_order": {"agree": 8, "disagree": 0, "too_close_to_tell": 2}, "mean_difference": 3.72, "mean_absolute_difference_as_percent_of_the_mean_size": 4.0, "mean_absolute_difference_in_changes_between_members_as_percent_of_their_mean_size": 32.4}}}, {"quantity": "the saddle point's enthalpy over the separate reactants at 298 K, in kJ/mol", "methods_and_checks": ["Single points, in Gaussian bases, on PBE0-D3(BJ) structures, with shared vibrational and spin–orbit terms. CCSD(T) is in a triple-zeta basis, with MP2's correction to quadruple zeta. A member may never have been made. The check that follows covers only the members that are marked as within it. A check on 9 measured activation energies (of β-hydride elimination from alkyls of B, Al and Ga, and of the decay of SiH4, Si2H6 and GeH4) missed its marks, as only 5 gave a saddle in PBE0. With ωB97M-V added for such saddles, 9 of the same cases give one, and ωB97M-V is off by a mean of 10 kJ/mol (6.3%), and most on Si2H6, whose saddle lies under its products. Its changes between like molecules are 83% off, and too few are clear for a verdict."], "members": [{"member": "LiEt", "note": "In enthalpy the saddle lies below the separate products, so parting those takes more than this barrier.", "ωB97M-V": 74.3, "PBE0-D3(BJ)": 67.0, "r²SCAN-D4": 57.5, "ωB97M(2)": 78.9, "CCSD(T)": 77.0}, {"member": "CuEt", "ωB97M-V": 169.2, "PBE0-D3(BJ)": 175.3, "r²SCAN-D4": 167.3, "ωB97M(2)": 168.0, "CCSD(T)": 162.7}, {"member": "AgEt", "ωB97M-V": 210.8, "PBE0-D3(BJ)": 225.6, "r²SCAN-D4": 226.2, "ωB97M(2)": 221.0, "CCSD(T)": 228.4}, {"member": "GaEt", "note": "It's within the check. In enthalpy the saddle lies below the separate products, so parting those takes more than this barrier.", "ωB97M-V": 98.4, "PBE0-D3(BJ)": 90.5, "r²SCAN-D4": 74.3, "ωB97M(2)": 98.9, "CCSD(T)": 96.2}, {"member": "InEt", "ωB97M-V": 104.5, "PBE0-D3(BJ)": 99.0, "r²SCAN-D4": 84.1, "ωB97M(2)": 105.3, "CCSD(T)": 103.7}], "agreement": {"margin": 4.0, "all methods": {"on_each_member's_sign": {"agree": 5, "disagree": 0}, "on_each_pair's_order": {"agree": 10, "disagree": 0}}, "PBE0-D3(BJ) against ωB97M-V": {"on_each_member's_sign": {"agree": 5, "disagree": 0}, "on_each_pair's_order": {"agree": 10, "disagree": 0}, "mean_difference": 0.04, "mean_absolute_difference_as_percent_of_the_mean_size": 6.3, "mean_absolute_difference_in_changes_between_members_as_percent_of_their_mean_size": 17.1}, "r²SCAN-D4 against ωB97M-V": {"on_each_member's_sign": {"agree": 5, "disagree": 0}, "on_each_pair's_order": {"agree": 10, "disagree": 0}, "mean_difference": -9.56, "mean_absolute_difference_as_percent_of_the_mean_size": 12.0, "mean_absolute_difference_in_changes_between_members_as_percent_of_their_mean_size": 28.4}, "ωB97M(2) against ωB97M-V": {"on_each_member's_sign": {"agree": 5, "disagree": 0}, "on_each_pair's_order": {"agree": 10, "disagree": 0}, "mean_difference": 2.98, "mean_absolute_difference_as_percent_of_the_mean_size": 2.6, "mean_absolute_difference_in_changes_between_members_as_percent_of_their_mean_size": 7.8}, "CCSD(T) against ωB97M-V": {"on_each_member's_sign": {"agree": 5, "disagree": 0}, "on_each_pair's_order": {"agree": 10, "disagree": 0}, "mean_difference": 2.16, "mean_absolute_difference_as_percent_of_the_mean_size": 4.5, "mean_absolute_difference_in_changes_between_members_as_percent_of_their_mean_size": 15.4}}}]}